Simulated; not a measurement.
{"property": "formation energy and charge levels of a defect in a 2D semiconductor or insulator", "host": "monolayer SnS₂ (1T)", "formula": "SnS2", "defect": "an interstitial of Mn inside the layer", "symbol": "Mn_i", "series": ["Interstitials in monolayer SnS₂, with what is put in changing", "Monolayers with Mn as an interstitial, with the host changing"], "method": "Plane-wave PAW DFT in our DFT code, on a free-standing monolayer that repeats only in its plane, with no symmetry and no vibrations. r²SCAN+rVV10 made 88 rough relaxations in a cell of 36 sites at one k-point, from different sites, remade bonds, random moves and net spins, and from the lowest neutral shapes among 120 relaxations in a learned potential. The search had no starts from the learned potential PET-MAD. In 3,051 other cases its starts gave a neutral form over 0.1 eV (4% of a typical gap) below the other first starts' in 1.0%, and such a form of another defect in 2.4%. That test covered only neutral states. r²SCAN+rVV10 relaxed the lowest few at each charge in the main cell of 108 sites at Γ, and HSE06, which has no dispersion here, relaxed the lowest few of those, and each charge's shape at the next. r²SCAN+rVV10 also tried HSE06's lowest. rev-vdW-DF2 relaxed only r²SCAN+rVV10's lowest, or failing that HSE06's. Each of these three functionals has its own lattice, which is held. Forces were brought under 0.025 eV/Å. The charges from −2 to +2 were tried. The screened hybrid is a single point on HSE06's structure. It is r²SCAN with a share of exact exchange that follows the sheet's calculated screening, from 13% at short range to 100% at long range. Spin–orbit coupling is only in the values that name it, which are single points with any moment along the normal. Each listed charge's lowest state in the main cell was tested by our DFT code's search for lower electronic states. A charged cell is corrected to a lone defect by our own form of the dielectric-slab correction (after Komsa and others, Phys. Rev. X 4, 031044), with r²SCAN+rVV10's static polarisabilities and the far atoms' potentials.", "lab_check_and_known_error": "This kind missed its lab check for levels, sites and ionisation energies, and passed it for the type of doping. The levels were measured by tunnelling in Mo and W dichalcogenides on substrates, while these sheets are free, and are themselves uncertain by 0.1 to 0.35 eV. With spin–orbit shifts added, HSE06's one-electron levels missed 21 measured depths by 0.30 eV on average (14% of the gap, against a mark of 10%), mostly by being shallower, and ordered 87% of clearly different pairs rightly. Its charge transition levels missed 12 by 0.29 eV (15%), the screened hybrid's by 0.27 (14%), and both ordered only 55% rightly. HSE06 had the measured type of doping in 24 of 26 cases, and the site, shape or spin in 10 of 14, some of them measured on thicker crystals, and two hosts' ionisation energies missed by 3% on average. Before doubtful measurements were set aside those were 25 of 29, 10 of 15 and, for three hosts, 6%. No formation energy was checked against a measurement. In r²SCAN+rVV10, and mostly in Mo and W dichalcogenides, a cell about twice as large moved formation energies and levels by 0.02 eV on average (under 1% of the mean energy or gap), though a shallow carrier's can move by 0.2. In that functional VASP repeated 49 formation energies to 0.02 eV on average (0.7% of their mean size), and 99 levels to under 0.01 eV (0.3% of the gap). In 59 cases from across this kind, a search with three times the starts found an HSE06 state that was over 0.1 eV lower (4% of a typical gap) at 10 of 195 charges, by up to 0.85 eV, though at none in a Mo or W dichalcogenide.", "definitions": "A defect counts as named while its guests stay near their sites and no other atom leaves its own by most of a bond. Other defects of the same atoms, such as swaps, weren't searched in full. Charge transition levels are thermodynamic, between the lowest shapes and spins found at each charge, and include the weakly screened energy of charging a sheet in vacuum. Of the band gaps, only the screened hybrid's and G₀W₀'s have that energy too, so a level just beyond another method's edge (a negative depth) can be inside a free sheet's gap. The screened hybrid's depths can be a few tenths of an eV too large, as its gap is mostly wider than G₀W₀'s and lacks spin–orbit coupling. A substrate or a dielectric would narrow the gap, and make donors and acceptors shallower. A carrier spreads over the cell if its mean weight on the outer half of the atoms is over 60% of that on all. A charge that is only such a carrier isn't counted, and a method that doesn't hold a charge has no value for its levels. A defect that is positive at mid-gap acts as a donor, and one that is negative as an acceptor, while a neutral one may still be a deep trap. There two charges are given where a level lies within 0.1 eV, and a neutral defect's spread carrier counts as given up. The screening length is 2π times the in-plane polarisability. One-electron levels are Kohn–Sham eigenvalues above that method's valence band, aligned by the far atoms with no charge correction. They're among the ten bands on either side of the last filled one, less those that spread over the cell. Without spin or spin–orbit coupling each holds two electrons. HSE06's solid reservoirs have r²SCAN+rVV10's cells, which are scaled to its own minimum unless they hold layers, chains or molecules. In a limit that is rich in one of the host's elements, the monolayer sets the other's, and no further compound is considered. A method in which the monolayer is unstable against its elements has no such limits. Heights count from the bent sheet, and nearest atoms are in Å from the defect's middle, with z along the normal. Moments are Hirshfeld's. A small v is a vacancy.", "notes": ["The functionals differ over magnetic metals, and HSE06 suits them least, so formation energies from metallic Mn are less sure, though the levels don't rest on that. In HSE06, r²SCAN+rVV10 and rev-vdW-DF2 that metal has 4.0, 2.8 and 0.5 μB, and a cohesion of 2.3, 3.3 and 4.0 eV an atom.", "In HSE06 and r²SCAN+rVV10 neutral Mn_i is metastable, since the same atoms are lower as another defect, which is described at the end. No barrier between them was calculated, and no other neutral value is of that form.", "Mn_i(0) has opposed moments in HSE06, which favours them, so it may be a broken-symmetry stand-in for the true spin state. Its largest moment is 4.0 μB there, and 3.4 in r²SCAN+rVV10.", "At the charge +2 the atoms ended in HSE06 as another defect than when neutral, or didn't settle, so the levels and the stable charges leave it out.", "At the charge +1 the atoms ended in HSE06 as another defect than when neutral, or didn't settle, so the levels and the stable charges leave it out.", "At the charge -1, HSE06 didn't hold a further electron at the defect.", "At the charge -2, r²SCAN+rVV10 didn't hold a further electron at the defect."], "host_values": {"lattice_constants_Å": {"HSE06": [3.66], "r²SCAN+rVV10": [3.655], "rev-vdW-DF2": [3.683]}, "bonds_in_HSE06_Å": {"Sn–S": [2.56]}, "band_gap_eV": {"HSE06": 2.52, "screened hybrid": 3.58, "r²SCAN+rVV10": 1.95, "rev-vdW-DF2": 1.48, "r²SCAN+rVV10 with spin–orbit coupling": 1.96, "G₀W₀ from r²SCAN, on HSE06's structure": 3.38}, "valence_band_from_the_vacuum_eV": {"HSE06": -7.44, "screened hybrid": -8.03, "r²SCAN+rVV10": -7.11, "rev-vdW-DF2": -6.95, "r²SCAN+rVV10 with spin–orbit coupling": -7.11}, "static_screening_length_in_r²SCAN+rVV10_Å": 46.2, "carriers_trapped_by_the_perfect_sheet": {"about": "In the same cells and methods, the sheet with no defect was searched for a pair of holes or of electrons that traps itself, from joined atoms and broken bonds, and in HSE06 for a single carrier, from a few distortions. A positive depth means that they are lower trapped than in the band, and a negative one that the state is metastable. No barrier to trapping was calculated, and none of this was checked against a measurement.", "states": [{"carriers": "two holes", "structure_in_HSE06": "Of the host's atoms, these have drawn together: S–S from 3.66 to 2.11 Å. Of the host's atoms, these have drawn apart: S–Sn from 2.56 to 3.73 Å and S–Sn from 2.56 to 3.74 Å. The sheet bends by 0.2 Å across the cell.", "transition": "(+2/0)", "above_the_valence_band_eV": {"HSE06": 0.08, "screened hybrid": 0.51, "r²SCAN+rVV10": -0.37}}]}, "formation_energy_eV_per_formula_unit": {"HSE06": -1.36, "r²SCAN+rVV10": -1.38, "rev-vdW-DF2": -1.11}}, "formation_energy_when_neutral_eV": {"caution": "Some of these results are doubtful; see the notes after them.", "from α-Mn": {"HSE06": 0.79, "r²SCAN+rVV10": 0.88, "rev-vdW-DF2": 1.05}, "notes_on_the_results": {"caution": ["At the charge 0 the same atoms were 2.2 eV lower as another defect, in HSE06, which isn't counted."]}}, "energy_released_as_the_free_neutral_atom_joins_the_sheet_eV": {"HSE06": 1.46, "r²SCAN+rVV10": 2.45, "rev-vdW-DF2": 2.96}, "charge_with_the_Fermi_level_at_mid_gap": {}, "charges_stable_within_the_gap": {"HSE06": [0], "screened hybrid": [0]}, "charge_transition_levels": [], "agreement_of_the_methods": "HSE06, r²SCAN+rVV10 and rev-vdW-DF2 agree on the sign of the formation energy from the elements, and span 0.26 eV, or 25% of the largest.", "states": [{"charge": 0, "method": "HSE06", "net_spin_μB": 3, "structure": "One Mn lies 1.43 Å from the sheet's middle plane, in a hollow, with 3 S at 2.27 and 2.43 (×2) Å and 3 Sn at 2.66 (×2) and 3.01 Å. Of the host's atoms, these have drawn apart: S–Sn from 2.56 to 3.05 Å, S–Sn from 2.56 to 3.06 Å, S–Sn from 2.56 to 3.18 Å and S–Sn from 2.56 to 3.19 Å.", "largest_moments_μB": ["Mn 3.98", "S -0.22", "Sn -0.17", "Sn -0.17", "S -0.08", "S -0.08"], "Bader_charges_e": ["Mn +1.02"], "one_electron_levels_in_the_gap_eV": {"HSE06": ["0.21: up, filled, 80% on S, 13% on Mn, 7% on Sn", "0.57: up, filled, 80% on S, 14% on Mn, 6% on Sn", "1.15: down, filled, 64% on S, 24% on Sn, 13% on Mn", "1.39: down, filled, 63% on S, 25% on Sn, 12% on Mn"], "r²SCAN+rVV10 with spin–orbit coupling": ["0.05: filled", "0.10: filled", "0.34: filled", "0.48: filled", "0.79: filled", "0.94: filled", "1.18: filled"]}, "nearest_atoms": ["Mn 0.00 0.00 -1.50", "S 1.92 -1.11 -1.99", "S -0.57 2.36 -1.63", "S -2.33 -0.69 -1.63", "Sn 1.69 1.28 0.11", "Sn -0.26 -2.11 0.11", "S -0.42 0.24 1.41", "Sn -2.26 1.30 0.00"]}], "lowest_neutral_shapes_of_the_search": [{"method": "r²SCAN+rVV10, roughly, in the small cell", "above_the_lowest_eV": 0.0, "net_spin_μB": 3, "structure": "One Mn lies 1.19 Å from the sheet's middle plane, in a hollow, with 4 S at 2.22, 2.40 (×2) and 2.82 Å and 3 Sn at 2.55 (×2) and 2.88 Å. Of the host's atoms, these have drawn apart: S–Sn from 2.57 to 3.02 Å, S–Sn from 2.57 to 3.15 Å and S–Sn from 2.57 to 3.17 Å."}, {"method": "r²SCAN+rVV10, roughly, in the small cell", "above_the_lowest_eV": 0.86, "net_spin_μB": 1, "structure": "One Mn lies 0.90 Å from the sheet's middle plane, in a hollow, with 4 S at 2.17, 2.42 (×2) and 2.47 Å and 3 Sn at 2.46 (×2) and 2.84 Å. Of the host's atoms, these have drawn apart: S–Sn from 2.57 to 3.03 Å, S–Sn from 2.57 to 3.04 Å and S–Sn from 2.57 to 3.06 Å."}], "the_same_neutral_atoms_as_another_defect": {"lower_by_eV": {"HSE06": 2.22, "r²SCAN+rVV10": 1.72}, "method": "HSE06", "net_spin_μB": 5, "structure": "One Sn lies 1.48 Å beyond the sheet's outer plane of atoms, in line with a site of Sn along the normal, with 3 S at 2.60 Å and 1 Mn at 3.32 Å. One Mn lies 0.39 Å along the normal from a site of Sn, with 6 S at 2.49 (×3) and 2.83 (×3) Å and 1 Sn at 3.32 Å."}, "run_times": ["r²SCAN+rVV10 single point in our DFT code (36 atoms): 12 s on 4 vCPUs (AMD EPYC).", "r²SCAN+rVV10 rough relaxations of the search, up to eight in turn, in our DFT code, 19 runs (37 atoms): 74 to 1,308 s each on 4 vCPUs (AMD EPYC 9755).", "relaxations with a learned potential, and not DFT (37 atoms): 3 s on one shared H100.", "r²SCAN+rVV10 single point in our DFT code, 5 runs (108 to 109 atoms): 27 to 153 s each on 16 vCPUs (AMD EPYC, AMD EPYC 9755, Intel Xeon 6975P-C).", "r²SCAN+rVV10 relaxation in our DFT code, 14 runs (109 atoms): 148 to 410 s each on 16 vCPUs (AMD EPYC 9755, Intel Xeon 6975P-C, Intel Xeon Platinum 8488C).", "HSE06 single point in our DFT code (108 atoms): 14 s on one H100.", "HSE06 relaxation in our DFT code, 14 runs (109 atoms): 16 to 29 s each on one H100.", "r²SCAN+rVV10 search for a lower electronic state in our DFT code, 5 runs (109 atoms): 318 to 369 s each on 16 vCPUs (AMD EPYC 9755, Intel Xeon 6975P-C).", "HSE06 search for a lower electronic state in our DFT code, 5 runs (109 atoms): 32 to 56 s each on one H100.", "screened hybrid single point in our DFT code (108 atoms): 26 s on one H200.", "screened hybrid single point with a search for a lower electronic state in our DFT code, 3 runs (109 atoms): 79 to 97 s each on one H100.", "rev-vdW-DF2 single point in our DFT code (108 atoms): 23 s on 16 vCPUs (AMD EPYC).", "rev-vdW-DF2 relaxation with a search for a lower electronic state in our DFT code, 3 runs (109 atoms): 213 to 358 s each on 16 vCPUs (Intel Xeon 6975P-C).", "r²SCAN+rVV10 spin–orbit single point in our DFT code (108 atoms): 13 s on one H200.", "r²SCAN+rVV10 spin–orbit single point with a search for a lower electronic state in our DFT code, 3 runs (109 atoms): 25 to 32 s each on one H100."]}